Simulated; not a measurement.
{"formula": "RbBaScSi3O9", "space_group": "P2_1/c", "property": "point defect", "of": {"defect": "O vacancy", "site": ["O", "4e", 0.0998, 0.7149, 0.0048]}, "method": {"name": "DD-RSH-CAM supercell at one k-point, with the atoms held where r²SCAN left them after a search in PBEsol, and corrected for its size", "program": "VASP 6.6.1, with our DFT code for the band gap and the permittivities, and pydefect 0.10.1 for the correction", "known_error": "Seven anion vacancies' levels were 0.2 eV from measured ones on average."}, "notes": ["Charges from +2 to 0 were calculated, in a supercell of 120 atoms whose images lie 12.4 Å apart. There, at one mean-value k-point, away from Γ, VASP relaxed ten defect structures with PBEsol, and then, with r²SCAN, the best at each charge that the defect held. A relaxation stops, often at its first step in the second functional, once it is predicted to gain under 4 meV more in the first or 8 meV in the second, and that gain is counted. One that runs out of steps may have up to 50 meV left. The size correction (after Kumagai and Oba) uses a static permittivity of 8.5 to 10.1 by axis. Of three sites it is on the one that is lowest at a charge of +2, by 0.07 and 1.64 eV in PBEsol. Its other charges were started only there, and on another site its levels may differ. Of the nine sites that O has, only three were calculated.", "Only the nearest neighbours are listed, so longer bonds may be left out.", "In our tests on nine oxides of Zn, Cd or main-group metals, DD-RSH-CAM's gap was always wider than the measured one, by 0.7 eV on average. So this gap may be too wide, and levels may lie nearer one edge or both than is given.", "The remaining notes are on the crystal's structure and ground state.", "The gap in r²SCAN is typically 20 to 30% too narrow, by our tests."], "caution": "Some of these results are doubtful; see the notes after them.", "values": {"host_band_gap_eV": 8.72, "stable_charges": [2, 1, 0], "further_charges_may_be_stable": true, "transition_levels": [{"charges": "+2/+1", "above_valence_band_eV": 4.81, "below_conduction_band_eV": 3.9}, {"charges": "+1/0", "above_valence_band_eV": 5.11, "below_conduction_band_eV": 3.6}]}, "structure": {"cell": {"a": 6.97, "b": 10.226, "c": 13.758, "beta": 120.36}, "sites": [["Rb", "4e", 0.1648, 0.0537, 0.4207], ["Ba", "4e", 0.1711, 0.0588, 0.9122], ["Sc", "4e", 0.4777, 0.5039, 0.7343], ["Si", "4e", 0.1155, 0.2482, 0.6229], ["Si", "4e", 0.2503, 0.7465, 0.816], ["Si", "4e", 0.3698, 0.7357, 0.058], ["O", "4e", 0.0092, 0.2478, 0.2067], ["O", "4e", 0.0998, 0.7149, 0.0048], ["O", "4e", 0.1939, 0.1072, 0.1107], ["O", "4e", 0.2408, 0.6297, 0.7364], ["O", "4e", 0.2793, 0.1275, 0.6536], ["O", "4e", 0.3014, 0.6069, 0.295], ["O", "4e", 0.4097, 0.706, 0.9498], ["O", "4e", 0.44, 0.6132, 0.5899], ["O", "4e", 0.4945, 0.1252, 0.352]], "relaxed_in": "r²SCAN", "starting_structure": "a measured one from the Crystallography Open Database"}, "ground_state": {"method": "r²SCAN", "program": "our DFT code", "energy_above_hull_meV_per_atom": 0, "magnetic_order": "none"}, "notes_on_the_results": {"notes": ["VASP then ran DD-RSH-CAM on three of the defect's structures and on the perfect cell, with the atoms held. Those are the states that were stable in r²SCAN or might become so, and the hybrid hasn't tested any other charge. The valence-band top is the perfect cell's highest level, moved by r²SCAN's step from its k-point to the true top, and the gap of 8.7 eV is DD-RSH-CAM's by our DFT code. DD-RSH-CAM's share of exact exchange falls from 100% at short range to 34% at long range, which is the inverse of the crystal's electronic permittivity, and is half way between at 0.3 Å.", "As the Fermi level rises through the gap, the defect's charge goes from +2 to +1, then 0. (+2/+1) lies 4.81 eV above the valence-band top and 3.90 eV below the conduction-band bottom. (+1/0) lies 5.11 eV above the valence-band top and 3.60 eV below the conduction-band bottom. No negative state was found to be stable in the gap.", "Counting from the valence-band top, the study from r²SCAN's energies, in HSE06's gap of 6.5 eV, has (+2/+1) at 3.17 eV; (+1/0) at 3.38 eV. That puts (+2/+1) 3.33 eV and (+1/0) 3.12 eV below HSE06's conduction-band bottom.", "At a charge of +2, one Si atom nearby moves 1.1 Å away from the site, and then has 4 O at 1.59 to 1.72 Å. At a charge of +1, with one unpaired electron and 47% of the atoms' spin on one Si, one Si atom nearby moves 1.0 Å away from the site, and then has 4 O at 1.59 to 1.73 Å. At a charge of 0, its 2 nearest Si (at first 1.66 Å away) move about 0.25 Å inwards.", "At a charge of 0, DD-RSH-CAM leaves a force of 0.9 eV/Å, net of any in the perfect cell, on an atom, so that state might gain up to some tenths of an eV by relaxing.", "No run was made at a negative charge, since the search stops where PBEsol shows no level of the defect's own for more electrons, so such a state isn't ruled out."]}, "run_times": {"this_property": ["Our DFT code, r²SCAN DFPT permittivity and Born charges with their ground state (60 atoms, 12 k-points, further k-points of its own for the field's response): 25 s on 16 vCPUs (AMD EPYC).", "Our DFT code, RPA@r²SCAN dielectric matrix at one q-point with its ground state (60 atoms, 2 k-points, 3,530 empty bands, 100 eV screening cutoff): 7.5 min on 16 vCPUs (AMD EPYC).", "Our DFT code, DD-RSH-CAM single point (60 atoms, 8 k-points): 4.3 min on 32 vCPUs (Intel Xeon).", "Our DFT code, DD-RSH-CAM's screened stand-in single point with band energies (60 atoms, 8 k-points, bands at 1 k-point): 3.8 min on 32 vCPUs (Intel Xeon).", "Our DFT code, r²SCAN single point (60 atoms, 12 k-points): 15 s on 16 vCPUs (Intel Xeon).", "Our DFT code, HSE06 single point with band energies (60 atoms, 8 k-points, bands at 1 k-point): 5.2 min on 32 vCPUs (Intel Xeon).", "Our DFT code, r²SCAN single point with band energies (60 atoms, 36 k-points, bands at 4 k-points): 16 s on 16 vCPUs (AMD EPYC).", "Our DFT code, r²SCAN DFPT Γ-point phonons, permittivity and Born charges with their ground state (60 atoms, 12 k-points, further k-points of its own for the field's response): 4.9 min on 16 vCPUs (Intel Xeon).", "pydefect, finite-size charge corrections, 10 runs: 2 to 3 s each on 4 vCPUs, summing to 25 s.", "Its runs, timed or not, include those on the perfect crystal, and the semilocal search for the defect's structures."]}}